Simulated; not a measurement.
{"formula": "Ta3S2", "space_group": "Aem2", "property": "pair of antisites", "of": {"defect": "S and Ta on each other's sites", "charge": 0}, "method": {"name": "r²SCAN supercell, relaxed in a fixed cell", "program": "dft", "known_error": "It wasn't checked against measurement; in seven tests a larger cell changed it by up to 0.34 eV, and may change it by more where the two atoms aren't neighbours or leave their sites."}, "notes": ["Two nearby atoms of unlike elements, from among S and Ta, were exchanged in a supercell of 60 atoms that repeats every 9.4 Å, and all atoms were relaxed in the fixed cell.", "An element's sites are numbered in the order in which the structure lists them.", "The values leave out spin–orbit coupling."], "caution": "The crystal's structure or ground state is in some doubt; see the notes after the results.", "values": {"energy_to_exchange_two_nearby_atoms_eV": 4.83}, "structure": {"cell": {"a": 7.498, "b": 17.325, "c": 5.645}, "sites": [["Ta", "4c", 0.0055, 0.25, 0], ["Ta", "4c", 0.3423, 0.25, 0.2668], ["Ta", "8d", 0.1045, 0.1082, 0.2519], ["Ta", "8d", 0.2802, 0.1669, 0.7446], ["S", "8d", 0.1717, 0.0412, 0.8774], ["S", "8d", 0.4154, 0.1172, 0.375]], "relaxed_in": "r²SCAN", "starting_structure": "a measured one from the Crystallography Open Database"}, "ground_state": {"method": "r²SCAN", "program": "dft", "energy_above_hull_meV_per_atom": 0, "magnetic_order": "none"}, "notes_on_the_results": {"notes": ["The cheapest pair that stays exchanged is S2–Ta4 (2.55 Å), whose exchange takes 4.83 eV.", "The mean distance to the atoms that were nearest to each site goes from 2.48 to 2.77 Å with Ta on S2's site and from 2.49 to 2.82 Å with S on Ta4's site. The distances that shorten by 0.4 Å or more, to under 3.6 Å, are 1 S–Ta from 2.88 to 2.33 Å, 2 S–Ta from 3.34 to 2.56 Å, 2 S–Ta from 3.14 to 2.64 Å and 1 Ta–Ta from 4.18 to 3.54 Å. Besides, 1 S and 1 Ta move by 0.7 to 0.9 Å.", "A learned potential (PET-OMat) gave DFT its first guesses, and found no other low minimum by pushing the atoms around this pair, leaving aside any in which it goes back. Also relaxed: S1–Ta3 (2.46 Å), 0.28 eV higher; S1–Ta4 (2.44 Å), 0.29 eV higher; S1–Ta3 (2.73 Å), 0.39 eV higher; S2–Ta2 (3.67 Å), 2.73 eV higher. S2–Ta2 (2.44 Å) and S2–Ta4 (2.47 Å) don't count, since in that potential one of the two atoms goes back to its own site. Further pairs were relaxed only with that potential, which puts S2–Ta3 (2.44 Å), S1–Ta3 (2.48 Å), S1–Ta2 (4.42 Å) and 4 more higher, though it can misrank them. The relaxation kept any symmetry that the pair has, which may be all that stops its atoms from going back.", "The remaining notes are on the crystal's structure and ground state.", "The ground state's bands, in r²SCAN, touch or overlap only slightly, and that functional can close a real gap."]}, "run_times": {"this_property": ["The learned potential PET-OMat, relaxations of a supercell with an antisite pair, 2 runs (60 atoms): 31 s (1 defect position) and 35 s (13 defect positions) on 16 vCPUs.", "r²SCAN relaxation in a fixed cell, 8 runs (60 atoms, 18 k-points): from 6.9 min (5 steps) to 14 min (8 steps) on 16 vCPUs, summing to 86 min.", "r²SCAN single point, 12 runs: from 61 s (20 atoms, 432 k-points) to 14 min (60 atoms, 144 k-points) on 16 vCPUs, summing to 74 min.", "r²SCAN single point (20 atoms, 54 k-points): 60 s on 4 vCPUs (Intel Xeon).", "Together these used 43 vCPU-hours.", "Its runs, timed or not, include those on the perfect crystal."]}}